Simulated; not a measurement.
{"formula": "GdMn2Ge2", "space_group": "I4/mmm", "property": "optical response and colour of a metal", "method": {"name": "r²SCAN", "program": "dft", "known_error": "In our tests on 21 metals, its reflectance near 633 nm missed the measured one by 4 percentage points in the median, but by 19 to 28 in copper, TiN and AuAl₂, and in an earlier test by 38 in VN."}, "notes": ["The spectrum is that of independent particles, without local fields or spin–orbit coupling. The free electrons' damping isn't calculated, but taken as 0.1 eV. The transitions between bands are smeared by 0.1 eV, and their lifetimes, which would smooth peaks and dips, are left out.", "A reflectance is a flat surface's at normal incidence, and the colour is that of its mirror reflection in daylight. They and ε are means over polarisations. The film is free-standing and has that mean ε, and the sunlight is AM1.5G. The sphere is far smaller than the wavelength, and a value for a range is a mean over photon energy. The dip is the lowest clear local minimum from 390 to 750 nm, and its place is only rough.", "The lowest plasmon is taken as the first energy at which ε₁ rises through zero with an ε₂ under 2, or under 5 if that zero is sharp. The strongest peak of energy loss can lie far higher. Over 8 eV ε₁ often grazes zero, so the plasmon can be many eV wide, and another zero could have counted. Its energy hasn't been tested against measurement.", "The remaining notes are on the crystal's structure and ground state.", "r²SCAN can give a metal moments that are too large, or that the real one lacks, and can choose the wrong order.", "r²SCAN's large moments on Mn made several metals' volumes over 5% too large in our tests."], "caution": "Some of these results are doubtful; see the notes after them.", "structure": {"cell": {"a": 4.073, "c": 11.059}, "sites": [["Gd", "2a", 0, 0, 0], ["Mn", "4d", 0, 0.5, 0.25], ["Ge", "4e", 0, 0, 0.3839]], "relaxed_in": "r²SCAN", "starting_structure": "a calculated one from the Materials Project"}, "values": {"unscreened_plasma_energy_of_free_electrons_eV": 2.31, "polarisation_of_plasmon_and_onset": "across c", "lowest_plasmon_eV": 16.11, "interband_onset_eV": null, "reflectance_percent": {"450 nm": 45, "550 nm": 46, "633 nm": 45, "650 nm": 45}, "permittivity_at_633_nm": {"ε1": 9.2, "ε2": 16}, "dip_in_reflectance": {"wavelength_nm": 400, "reflectance_percent": 44}, "interband_ε2": {"0.5 eV": 28, "0.75 eV": 24, "1 eV": 19, "1.25 eV": 17, "1.5 eV": 16, "2 eV": 16, "3 eV": 14, "5 eV": 8.9}, "colour_CIELAB": {"L*": 73, "a*": -1, "b*": 1, "C*": 1}, "sunlight_absorbed_by_an_opaque_piece_percent": 53, "daylight_through_a_10_nm_film_percent": 26, "width_of_hyperbolic_range_eV": null, "absorption_of_a_small_sphere_in_water_um2_per_um3": {"400 to 700 nm": 12, "700 to 1350 nm": 5.3}, "mean_interband_ε2_from_800_to_2500_nm": 20}, "ground_state": {"method": "r²SCAN", "program": "dft", "energy_above_hull_meV_per_atom": 0, "magnetic_order": "antiferromagnetic", "kind_of_order_is_decided_in_this_method": false}, "notes_on_the_results": {"notes": ["The free electrons' plasma energy is 2.31 eV (2.4 across c and 2.0 along c). The plasmon is given for light polarised across c, where the crystal conducts best. That polarisation's ε₁ first rises through zero at 0.62 eV, but with an ε₂ of 21 that is too damped to count as a plasmon. The lowest zero that is sharp, or has little loss, is the plasmon at 16.11 eV.", "For light polarised across c, the ε₂ of the transitions between bands is already over 1 at 0.3 eV, the lowest energy that is looked at, so no onset is given. A clear window, in which it stays under 1 just above the plasmon, is looked for only where the plasmon lies under 5 eV.", "At 633 nm, depending on the polarisation, the reflectance runs from 41 to 47%, a contrast of 6 points.", "The absorption of a small sphere of it in water has no strong, clear peak between 0.5 and 5 eV, but rises to 56 μm² per μm³ by 5 eV. The sphere's plasmon needs ε₁ near −3.5 and a small ε₂.", "From 0.3 eV, the lowest energy that is looked at, to 0.93 eV, ε₁ is negative for one polarisation and positive for another, and that is the widest of several such stretches. But to count as hyperbolic it has to be larger in size than ε₂ in both, and no such range is 0.05 eV wide. Within that stretch it comes nearest at 0.60 eV, where ε is −1.3 + 22i across c and 14 + 38i along c.", "These are the figures of the magnetic order that is given, and can change much with that order. The plasma energy and colour can be far off if the moments are false. Its magnetic order, with its orbitals, has less symmetry than the structure, and so adds to any difference between polarisations. Domains, or warmth, would average that part out. r²SCAN misplaces the f levels of Gd, so the transitions from or to them are unreliable.", "The order of its spins splits polarisations that the structure makes alike, so its contrast between polarisations and any hyperbolic range may owe something to that order, and aren't given as values.", "The remaining notes are on the crystal's structure and ground state.", "The magnetic order is undecided, since the lowest states are too close to rank with confidence.", "In its magnetic order, a distortion strains the crystal by up to 0.3%, which is averaged out in the structure that is given."]}, "run_times": {"this_property": ["r²SCAN single point with independent-particle optics (10 atoms, 432 k-points, 98 empty bands, spin-polarised): 21 min on 16 vCPUs (AMD EPYC)."]}}